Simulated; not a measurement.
{"formula": "Na2AgYBr6", "space_group": "R3", "property": "spin–orbit splittings at the band edges", "method": {"name": "r²SCAN with spin–orbit coupling", "program": "dft", "known_error": "In our tests on 11 semiconductors with no atom heavier than tellurium, r²SCAN's split-off energies were typically 5% under the measured ones (in Carrier and Wei, arXiv:cond-mat/0403409), while its gaps are usually too narrow, and its spin splittings have had only one test against measurement (Sakano et al., arXiv:1205.3005)."}, "notes": ["The bands, and so the gap, were made self-consistent with spin–orbit coupling, with no atom moved.", "Coordinates of k are in the reciprocal axes of the conventional cell.", "The remaining notes are on the crystal's structure and ground state.", "r²SCAN+rVV10 puts Cu's and Ag's filled d levels too high, so such a compound's gap is typically 1 to 2 eV too narrow, and can close."], "values": {"r²SCAN_gap_without_the_coupling_eV": 3.71, "r²SCAN_gap_with_the_coupling_eV": 3.67, "valence_top_at": "near k = (0, 0, 1.13)", "conduction_bottom_at": "zone-boundary point k = (0, 0.5, 1)", "valence_spin_splitting_meV": 83, "valence_spin_splitting_coefficient_α_eV_Å": 0.5, "conduction_spin_splitting_meV": 0, "conduction_spin_splitting_coefficient_α_eV_Å": "under 0.05"}, "structure": {"cell": {"a": 7.212, "c": 19.451}, "sites": [["Na", "3a", 0, 0, 0], ["Na", "3a", 0, 0, 0.492], ["Ag", "3a", 0, 0, 0.1955], ["Y", "3a", 0, 0, 0.687], ["Br", "9b", 0.0326, 0.3392, 0.7642], ["Br", "9b", 0.0308, 0.6753, 0.2641]], "relaxed_in": "r²SCAN+rVV10", "starting_structure": "a calculated one from the Alexandria database"}, "ground_state": {"method": "r²SCAN+rVV10", "program": "dft", "energy_above_hull_meV_per_atom": 16, "magnetic_order": "none"}, "notes_on_the_results": {"notes": ["Without the coupling, neither edge is a threefold level that lies clear of the other bands, so no split-off energy is given.", "Spins at the valence edge: the band's two branches lie 83 meV apart. The edge lies 0.121 Å⁻¹ from the zone-boundary point k = (0, 0, 1.5), where time reversal makes them meet, and 36 meV higher than the band there. Near that point they part by 2αk, with a linear coefficient α of 0.50 eV Å along [0 0 1] and next to nothing across it. The spins keep mostly to one axis, along [0 0 1]. Their component along it makes up 100% of their squared length, with each direction of k weighted by its splitting squared. Rashba's pattern makes up 0% of the spins' squared length, with the same weights.", "Spins at the conduction edge: the band's two branches lie within 1 meV of each other. Near the zone-boundary point k = (0, 0.5, 1) they have no splitting that is linear in k, or one with a coefficient under 0.05 eV Å. The fit gives about 0.025, which is too small to be resolved here."]}, "run_times": {"this_property": ["r²SCAN single point, 2 runs (10 atoms): 13 s (50 k-points) and 19 s (5×5×5 k-mesh) on 4 vCPUs (Intel Xeon).", "r²SCAN single point with band energies, 2 runs (10 atoms, 50 k-points): 18 s (bands at 21 k-points) and 29 s (bands at 42 k-points) on 4 vCPUs (Intel Xeon).", "r²SCAN+SOC single point with band energies (10 atoms, 50 k-points, with a search for the band edges over many further k-points): 30 s on 16 vCPUs (Intel Xeon).", "Together these used 13 vCPU-minutes."]}}